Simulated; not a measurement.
{"formula": "Zr5AlSn3", "space_group": "P6_3/mcm", "property": "electron–phonon coupling and superconductivity", "method": {"name": "Harmonic phonons and their coupling to the electrons by linear response in r²SCAN, without spin–orbit coupling, and then the isotropic Eliashberg equations, with an assumed μ* of 0.13, the conventional value (arXiv:cond-mat/9604124), which we take at the phonons' root mean square energy", "program": "dft", "known_error": "In our tests on 39 superconductors it gave 0.3 to 5.5 times the measured transition temperature, and typically 1.3 times, on 20 its λ was typically 1.5 times the value inferred from experiment, and a few metals that hardly superconduct, or don't, got transitions of up to 12 K."}, "notes": ["The mesh of phonons stands for a supercell 12 Å wide. The electrons' smearing of 0.4 eV, with which the phonons were calculated, can hide a weak charge-density wave. For the sums over the Fermi surface, the phonons and their coupling were interpolated onto a much denser mesh.", "Our own script gets the gap at 0 K, which is Δ and not 2Δ, from the isotropic transition by Mitrović's fit, the coherence length from that gap, and the penetration depth from λ and the plasma energy, as means over directions for a crystal without defects."], "caution": "Some of these results are doubtful; see the notes after them.", "structure": {"cell": {"a": 8.712, "c": 5.895}, "sites": [["Zr", "4d", "1/3", "2/3", 0], ["Zr", "6g", 0.2692, 0, 0.25], ["Al", "2b", 0, 0, 0], ["Sn", "6g", 0.6141, 0, 0.25]], "relaxed_in": "r²SCAN", "starting_structure": "a measured one from the Crystallography Open Database"}, "values": {"electron_phonon_coupling_lambda": 0.48, "lambda_by_the_element_that_moves": {"Zr": 0.27, "Al": 0.02, "Sn": 0.19}, "three_lowest_branches_share_of_lambda_percent": 13, "most_strongly_coupled_share_of_the_zone_that_gives_half_of_lambda_percent": 39, "superconducting_temperature_K": 0.82, "superconducting_temperature_at_other_mu_star_K": {"0.10": 1.5, "0.16": 0.39}, "superconducting_temperature_anisotropic_K": 0.91, "superconducting_temperature_by_mcmillans_formula_K": 0.94, "superconducting_temperature_by_allen_and_dynes_formula_K": 0.96, "superconducting_gap_meV": 0.12, "london_penetration_depth_nm": 86, "coherence_length_nm": 350, "sommerfeld_coefficient_with_phonon_enhancement_mJ_per_K2_per_mol_of_formula_units": 21, "states_of_both_spins_at_fermi_level_per_eV_per_atom": 0.67, "plasma_energy_eV": 2.8, "root_mean_square_fermi_speed_1e6_m_per_s": 0.31, "coupling_weighted_logarithmic_mean_phonon_energy_meV": 14, "coupling_weighted_root_mean_square_phonon_energy_meV": 17, "lambda_times_mean_square_phonon_energy_meV2": 140, "phonon_energy_below_which_half_of_lambda_lies_meV": 14, "highest_phonon_energy_meV": 42}, "ground_state": {"method": "r²SCAN", "program": "dft", "energy_above_hull_meV_per_atom": 0, "magnetic_order": "none"}, "notes_on_the_results": {"notes": ["The anisotropic transition temperature is from equations that let the gap vary over the Fermi surface, and follow the density of states away from the Fermi level. At a quarter of that temperature, the middle 90% of the states at the Fermi level have gaps of 0.112 to 0.164 meV, a spread of 38% of their mean. With a transition under 1 K, that spread is unsure, and isn't among the values.", "With an eighth of the points on the mesh for the Fermi surface, λ comes out within 1%, and the transition within 0.1 K. The density of states on the mesh for the Fermi surface is 3% above the converged one, so λ is probably about as much too high. The figure that is given for the states at the Fermi level is the converged one, and not the mesh's. The phonons' own mesh wasn't refined."]}, "run_times": {"this_property": ["r²SCAN single point (18 atoms, 36 k-points): 13 s on 4 vCPUs (Intel Xeon).", "r²SCAN single point (18 atoms, 324 k-points): 11 s on 16 vCPUs (AMD EPYC).", "r²SCAN relaxation (18 atoms, 175 k-points, 2 steps): 9 s on 16 vCPUs (AMD EPYC).", "r²SCAN DFPT electron–phonon coupling with its ground state, Boltzmann resistivity and Eliashberg equations (18 atoms, 6×6×6 k-mesh, 2×2×2 q-mesh, 14×14×14 fine k- and q-mesh): 24 min on 60 vCPUs (Intel Xeon).", "Together these used 24 vCPU-hours."]}}